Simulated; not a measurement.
{"formula": "MgPtSb", "space_group": "F-43m", "property": "surface energy and work function", "of": {"face": "(1 0 0)", "terminations": ["Pt, with MgSb at 1.57 Å beneath it as cut", "MgSb, with Pt at 1.57 Å beneath it as cut"]}, "method": {"name": "r²SCAN on a slab", "program": "dft", "known_error": "In our r²SCAN tests, work functions were 0.2 eV too low on average and up to 0.7 (37 faces of 16 crystals), and five elements' mean surface energies within 21% of measurement; compounds' are untested."}, "notes": ["The surface stress is rough: in our test on one face of a metal, it went from 0.8 to 1.9 N/m with the mesh and the thickness.", "The cut breaks 10.1 Mg–Pt (2.72 Å), 10.1 Mg–Sb (3.15 Å) and 10.1 Pt–Sb (2.72 Å) bonds per nm², for the two new faces together.", "The slab's two sides differ, so its energy and stress are their means, and any pair of numbers is in the order of the terminations.", "The slab is bare and stoichiometric. A learned potential (PET-OMat) chose its cut and starting positions, from which r²SCAN relaxed it, with its middle held. A reconstruction may have been missed, and no other thickness was tried.", "The values leave out spin–orbit coupling."], "caution": "Some of these results are doubtful; see the notes after them.", "structure": {"cell": {"a": 6.293}, "sites": [["Mg", "4a", 0, 0, 0], ["Pt", "4c", 0.25, 0.25, 0.25], ["Sb", "4b", 0.5, 0.5, 0.5]], "relaxed_in": "r²SCAN", "starting_structure": "a calculated one from the Materials Project", "slab": {"atoms": 15, "thickness_A": 15.7, "surface_cell": {"a": 4.45, "b": 4.45, "gamma": 90.0}}}, "values": {"mean_surface_energy_J_per_m2": 1.18, "work_function_eV": [4.6, 3.99], "mean_tensile_surface_stress_averaged_over_directions_N_per_m": 0.2, "outer_atoms_move_out_from_slab_middle_A": [{"Pt": -0.27}, {"Mg": -0.11, "Sb": 0.01}]}, "ground_state": {"method": "r²SCAN", "program": "dft", "energy_above_hull_meV_per_atom": 0, "magnetic_order": "none"}, "notes_on_the_results": {"notes": ["The final run, on a finer mesh than the relaxation's, leaves forces of up to 0.08 eV/Å, so the moves are rough.", "Another cut of this face gives 1.13 J/m²."]}, "run_times": {"this_property": ["The learned potential PET-OMat, first guess at the structure, which DFT may not use (3 atoms): 8 s on 4 vCPUs (AMD EPYC).", "The learned potential PET-OMat, screening and relaxations of candidate slabs, 3 runs (at most 112 atoms): from 27 s (1 face) to 1.8 min (7 faces) on 16 vCPUs (AMD EPYC), summing to 2.7 min.", "r²SCAN relaxation in a fixed cell, 4 runs (cell with vacuum): from 12 s (12 atoms, 81 k-points, 5 steps) to 45 s (30 atoms, 36 k-points, 4 steps) on 16 vCPUs (AMD EPYC), summing to 1.9 min.", "r²SCAN single point, 5 runs: from 19 s (12 atoms, 169 k-points, cell with vacuum) to 73 s (3 atoms, 3,510 k-points) on 4 vCPUs (AMD EPYC), summing to 3.6 min.", "r²SCAN single point, 3 runs (cell with vacuum): from 19 s (15 atoms, 169 k-points) to 42 s (30 atoms, 81 k-points) on 16 vCPUs (AMD EPYC), summing to 1.7 min.", "Together these used 1.9 vCPU-hours.", "These runs were for 4 cuts of its faces together."]}}